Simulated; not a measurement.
{"material": "rutile TiO₂ with 4 La for Ti and 2 O vacancies in 8 formula units, in the lowest arrangement found, stress-free", "wanted": "its energy against competing phases", "series": ["rutile TiO₂ with 4 M for Ti and 2 O vacancies in 8 formula units, in the lowest arrangement found, stress-free: M changes", "rutile TiO₂ with n times 2 La for Ti and 1 O vacancy, in the lowest arrangement found, stress-free: the share changes"], "method": "Plane-wave PAW DFT in VASP 6.6.1 (a patched build, r10), at 0 K and without spin, in a neutral periodic cell, Ti₄La₄O₁₄. It has a cutoff of 600 eV, mostly the GW potentials, a correction for Pulay stress, and 16 k-points, moved a quarter of a step off Γ. The learned potential PET-MAD relaxed all 228 distinct arrangements of the added and missing atoms. It then searched for distortions from 238 shaken starts, and PBEsol relaxed its lowest 2 minima and went on from the lowest. The arrangements had two searches, of which the second and longer favoured symmetric ones, and replaced the first only if PBEsol put it 3 meV per formula unit lower. As the cell repeats, its added La atoms form endless sheets of sites under 4.7 Å apart. Each functional relaxed the atoms and the lattice itself, and went on downhill wherever a vibration at Γ was unstable, alone or with a strain, whose stiffness was taken from the learned potential. So only distortions with this cell's period were tried. Each other phase has its own search and relaxations, in a cell and on a k-mesh of its own. The α-PbO₂-type and brookite cells had no test of their vibrations in DFT. HSE06's energies are for the r²SCAN+rVV10 structures, as PBEsol's on a fine k-mesh plus the hybrid's change from it on a coarse one.", "definitions": "A formula unit is that of the undoped host, TiO₂, with its share of any added or missing atoms. Energies have no zero-point or thermal part, and no surfaces. A cell's framework is the bonds of the cations on Ti's sites, up to 1.3 times each one's mean length. The cell counts as its phase while it keeps most of the ideal framework's bonds, gains few others, and keeps roughly its shape, so it may be tilted, distorted, or rebuilt around a dopant. Coordinations are Hoppe's effective ones.", "known_errors": ["Against measurements, where the first method is judged by marks that were set beforehand.", "The enthalpy from undoped rutile to anatase, brookite and α-PbO₂-type TiO₂, in r²SCAN+rVV10, PBEsol, the LDA and HSE06: 3 changes are off by 169%, 287%, 240% and 305% of their mean size (mark 50%); the sign is right in 0, 0, 0 and 0 of 3 (mark 100%). That misses.", "Every method here puts undoped anatase, brookite and α-PbO₂-type TiO₂ below rutile, though all three are measured to lie above it.", "In four cases, finer k-meshes moved these energies by up to 1.5 meV per formula unit (6% of that difference), and HSE06's by up to 4 meV (1% of that one).", "A doped cell is one arrangement, and not an average over them. So the arrangement, and the cell's shape, can decide the sign of a change, and of a trend with the share.", "The learned potential slightly favours polar forms. Of the first 135 cells that were searched again from another seed, two ended lower, by 1 and 4 meV per formula unit. "], "doubts": ["Some of these results are doubtful; see the notes after them."], "the anatase phase's energy over the rutile one's, in meV per formula unit": {"r²SCAN+rVV10": -226.4, "PBEsol": -245.4, "LDA": -181.9, "HSE06": -344.0, "methods_agree_on_the_sign": "yes"}, "the brookite phase's energy over the rutile one's, in meV per formula unit": {"r²SCAN+rVV10": -47.5, "PBEsol": -89.0, "LDA": -42.7, "HSE06": -144.8, "methods_agree_on_the_sign": "yes"}, "changes": {"from": "rutile TiO₂, stress-free", "the anatase phase's energy over the rutile one's, in meV per formula unit": {"r²SCAN+rVV10": -222.1, "PBEsol": -182.6, "LDA": -147.3, "HSE06": -252.7, "methods_agree_on_the_sign": "yes"}, "the brookite phase's energy over the rutile one's, in meV per formula unit": {"r²SCAN+rVV10": -31.8, "PBEsol": -47.7, "LDA": -11.3, "HSE06": -104.0, "methods_agree_on_the_sign": "yes"}}, "each_phase_in_r²SCAN+rVV10": {"rutile": {"space_group": "Cc", "a_b_c_A": [4.849, 4.849, 3.325], "volume_per_formula_unit_A3": 38.75, "mean_bond_A_and_coordination": {"La": [2.432, 6.0], "Ti": [1.893, 4.7]}, "framework's_bonds": {"ideal": 42, "lost": 0, "new": 4}, "largest_shift_from_an_ideal_site_A": 0.91, "HSE06_gap_eV": 4.56}, "anatase": {"space_group": "P2_1/c", "a_b_c_A": [3.74, 4.03, 11.834], "volume_per_formula_unit_A3": 44.16, "mean_bond_A_and_coordination": {"Ti": [1.817, 4.0], "La": [2.419, 6.0]}, "framework's_bonds": {"ideal": 42, "lost": 6, "new": 4}, "largest_shift_from_an_ideal_site_A": 1.62, "HSE06_gap_eV": 5.81}, "α-PbO₂-type": {"no_value": "In PBEsol it relaxed into another structure. Its framework lost 6 of its 42 bonds and gained 8, and its cell stretched 39% more one way than another."}, "brookite": {"space_group": "P1", "a_b_c_A": [10.341, 5.602, 6.092], "volume_per_formula_unit_A3": 43.47, "mean_bond_A_and_coordination": {"La": [2.431, 5.9], "Ti": [1.864, 4.5]}, "framework's_bonds": {"ideal": 42, "lost": 1, "new": 5}, "largest_shift_from_an_ideal_site_A": 1.41, "HSE06_gap_eV": 5.06}}, "notes_on_the_results": {"doubts": ["From some starts the learned potential relaxed the rutile cell into another structure, which it put about 393 meV per formula unit lower, so that cell is probably only metastable.", "The rutile cell is partly rebuilt, since its framework has 4 bonds that the ideal phase lacks.", "From some starts the learned potential relaxed the anatase cell into another structure, which it put about 160 meV per formula unit lower, so that cell is probably only metastable.", "The anatase cell is partly rebuilt, since its framework has 4 bonds that the ideal phase lacks.", "From some starts the learned potential relaxed the brookite cell into another structure, which it put about 425 meV per formula unit lower, so that cell is probably only metastable.", "The brookite cell is partly rebuilt, since its framework has 5 bonds that the ideal phase lacks."]}, "run_times": ["a search with the learned potential PET-MAD, 4 runs (22 atoms): 322 to 423 s each on 16 vCPUs (AMD EPYC).", "a search with the learned potential PET-MAD, 4 runs (22 atoms): 385 to 826 s each on 32 vCPUs (AMD EPYC, Intel Xeon).", "PBEsol relaxation in VASP, 10 runs (22 atoms): 145 to 876 s each on 16 vCPUs (AMD EPYC, Intel Xeon).", "PBEsol forces on displaced atoms in VASP, 7 runs (22 atoms): 868 to 1,766 s each on 16 vCPUs (AMD EPYC, Intel Xeon).", "r²SCAN+rVV10 relaxation in VASP, 3 runs (22 atoms): 922 to 1,136 s each on 16 vCPUs (AMD EPYC, Intel Xeon).", "PBEsol permittivity and Born charges by perturbation theory in VASP, 3 runs (22 atoms): 1,147 to 1,834 s each on 16 vCPUs (AMD EPYC).", "r²SCAN+rVV10 forces on displaced atoms in VASP, 6 runs (22 atoms): 623 to 1,684 s each on 16 vCPUs (AMD EPYC, Intel Xeon).", "LDA relaxation in VASP, 3 runs (22 atoms): 233 to 473 s each on 16 vCPUs (AMD EPYC, Intel Xeon).", "LDA forces on displaced atoms in VASP, 3 runs (22 atoms): 676 to 1,098 s each on 16 vCPUs (AMD EPYC).", "r²SCAN+rVV10 relaxation under constant forces in VASP, 2 runs (22 atoms): 1,461 to 2,124 s each on 16 vCPUs (AMD EPYC, Intel Xeon).", "r²SCAN+rVV10 levels on a fine mesh in VASP (22 atoms): 581 s on 16 vCPUs (AMD EPYC).", "PBEsol relaxation under constant forces in VASP, 2 runs (22 atoms): 325 to 448 s each on 16 vCPUs (AMD EPYC).", "PBEsol levels on a fine mesh in VASP, 4 runs (22 atoms): 230 to 480 s each on 16 vCPUs (AMD EPYC, Intel Xeon).", "LDA permittivity and Born charges by perturbation theory in VASP (22 atoms): 3,357 s on 16 vCPUs (AMD EPYC).", "LDA relaxation under constant forces in VASP, 2 runs (22 atoms): 329 to 469 s each on 16 vCPUs (AMD EPYC).", "LDA levels on a fine mesh in VASP (22 atoms): 223 s on 16 vCPUs (Intel Xeon).", "HSE06 single point in VASP, 3 runs (22 atoms): 528 to 702 s each on 32 vCPUs (AMD EPYC, Intel Xeon).", "dielectric-dependent hybrid single point in VASP (22 atoms): 635 s on 32 vCPUs (AMD EPYC).", "a relaxation with the learned potential PET-MAD, 3 runs (22 atoms): 29 to 47 s each on 8 vCPUs (Intel Xeon)."]}